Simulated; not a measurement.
{"material": "amorphous SiO₂/largely crystalline HfO₂ with an oxide layer of 75% Ga and 25% Te", "family": "dipole layers between amorphous silica and largely crystalline hafnia", "design": {"dopant": "Te", "codopant": "Ga", "share": 75}, "added_cations_1e14_per_cm2": {"Ga": 5.44, "Te": 1.81}, "method": "Learned potentials made this structure. NEP89 quenched the two films, and PET-MAD relaxed them, and then, with every mass set to 25 u, melted the middle of the stack at 5000 K, held it at 3200 K for 4.5 ps, cooled it to 1400 K in 9 ps and then to 100 K, and relaxed it. r²SCAN at 500 eV (PAW, Γ point, dipole correction) then relaxed it for up to 12 steps, towards 0.12 eV/Å. Atoms tagged 0 stayed where the potentials put them, and those tagged 2 moved as one body. The undoped stacks' and crystalline oxides' values were calculated beforehand in the DFT code, with the same PAW files. A threshold shift is the vacuum step of a blank, which is the same stack with a layer of HfO₂, less this stack's.", "check_against_measurements": "This method missed its check: for six elements, differences between mean shifts were 0.32 V off, where 0.25 was allowed and predicting no change gives 0.44. That supports a large change's direction, and not its size. The other quantities are unchecked. No measured shift was compared for Ga. No measured shift was compared for Te.", "limits": "There is no silicon channel, gate metal or fixed charge, and the layer was put at the interface by hand. The potentials have no explicit long-range electrostatics. PET-MAD's energies favour large dipoles more than r²SCAN's do, so it probably exaggerates differences between layers. The slab's free faces can set its gap. The melt's height is fixed by an assumed volume for each oxide, which the added thickness mostly repeats.", "note": "This is one small glass. Its step scatters from glass to glass by 0.6 to 1.2 V, depending on the layer, so only the mean of many is a prediction. A state's shares are as the DFT code divides it among the atoms, and another division would give other shares.", "zero_of_the_shifts": "The blank only adds HfO₂ to HfO₂, which should shift nothing, yet its vacuum step lies 0.26 ± 0.05 V from that of the stack with no layer, for an unknown cause. So the zero of these shifts is unsure by about that much, and those from the blank were mostly more negative than the measured ones. This layer's mean shift is negative from the blank and positive from the stack with no layer, so the calculation doesn't show which way it moves a threshold.", "threshold_shift_of_all_cells_V": {"mean": -0.071, "standard_error": 0.067, "cells": 128, "mean_from_the_stack_with_no_layer": 0.193}, "r2SCAN": {"vacuum_step_hafnia_less_silica_eV": -1.616, "slab_gap_eV": 3.991, "highest_filled_state_shares": {"O": 0.95, "Si": 0.01, "Hf": 0.03, "Ga": 0.01, "Te": 0.01}, "lowest_empty_state_shares": {"O": 0.43, "Si": 0.0, "Hf": 0.07, "Ga": 0.03, "Te": 0.47}, "threshold_shift_V": 0.008, "largest_force_left_eV_per_angstrom": 0.074, "dopants": {"Ga": {"effective_coordination_number": 4.18, "oxygen_bond_angstrom": 1.885, "share_of_its_oxygens_on_Si": 0.16, "share_of_its_oxygens_on_Hf": 0.79}, "Te": {"effective_coordination_number": 3.5, "oxygen_bond_angstrom": 1.946, "share_of_its_oxygens_on_Si": 0.14, "share_of_its_oxygens_on_Hf": 0.86}}, "Si_O_Si_bridges": 44, "oxygens_on_one_Si": 8, "O_O_bonds": 0}, "structure_from_the_learned_potentials": {"cell_angstrom": [10.5, 10.5, 29.0], "elements": "O O O Si O Si O Si O O O Si Si O Si O Si O O Si O O O Si Si O O O Si Si O Si O Si O Si O Si O Si O O Si O Si O O O O Si O O O O O O O O O O Si O Si O Si O O O O O Si O Hf Hf O Hf O O O O O O Hf O Hf Hf O Hf O Hf O O O O O Hf Hf Hf O O Hf O Hf O O O O Hf Hf O O O Hf O O O Hf O O Hf O O O Hf O O O O O O Hf O Hf O O O Hf O O Hf O O Hf O Ga Ga Ga O O O Ga Te O O O O O O Te Ga O O Ga O O", "tags": "111010011010001111101001000000111001010101100100101101010011110010001110222112122122121111221112111212121121212122121122212221212111212212121221111111111111111111111", "positions_angstrom": [[2.651, 5.808, 10.046], [3.78, 2.268, 12.103], [4.418, 0.8, 9.909], [3.048, 6.274, 8.541], [5.682, 5.766, 9.859], [3.704, 4.766, 6.076], [3.866, 1.414, 7.586], [3.975, 2.29, 10.514], [0.482, 8.755, 11.968], [5.513, 8.206, 5.461], [6.446, 4.528, 12.058], [8.765, 9.824, 6.394], [5.03, 0.634, 8.403], [2.208, 0.648, 5.637], [2.005, 9.276, 11.666], [5.989, 9.58, 12.351], [5.637, 7.179, 9.091], [8.38, 8.505, 11.601], [8.486, 1.718, 9.984], [8.962, 6.721, 6.585], [4.176, 5.823, 12.334], [8.94, 5.704, 7.865], [10.147, 10.12, 5.55], [6.754, 4.642, 15.474], [7.987, 1.631, 8.381], [7.657, 6.452, 5.614], [0.04, 3.918, 9.022], [5.44, 9.821, 7.512], [5.764, 9.775, 5.905], [8.961, 4.293, 8.661], [6.485, 4.966, 17.034], [6.771, 8.373, 11.637], [0.681, 1.429, 8.836], [3.611, 1.467, 5.986], [2.461, 5.691, 5.473], [5.704, 5.703, 12.872], [8.666, 0.412, 7.584], [9.278, 1.883, 11.434], [1.766, 6.825, 7.72], [0.796, 10.348, 9.126], [6.324, 6.992, 7.659], [7.869, 4.371, 9.879], [2.862, 6.379, 11.541], [6.371, 1.542, 8.453], [6.106, 6.777, 6.053], [9.387, 0.377, 12.033], [8.414, 3.063, 7.731], [5.112, 5.533, 5.65], [9.951, 9.669, 9.749], [1.471, 6.856, 6.111], [6.277, 8.266, 10.087], [2.977, 7.983, 11.528], [4.819, 0.511, 5.309], [5.7, 5.396, 14.467], [8.879, 8.308, 6.99], [5.238, 3.265, 10.136], [3.632, 4.993, 7.696], [3.628, 3.132, 5.664], [1.632, 5.873, 12.48], [0.297, 2.45, 11.176], [9.655, 9.441, 11.339], [6.485, 7.078, 12.573], [1.202, 9.896, 6.056], [1.726, 8.403, 5.576], [6.336, 4.407, 10.443], [1.096, 9.805, 7.66], [4.09, 7.516, 8.74], [7.354, 10.024, 5.577], [8.763, 2.825, 12.643], [1.244, 6.961, 15.015], [0.959, 2.746, 9.728], [10.402, 6.494, 5.843], [4.105, 9.305, 23.257], [9.362, 9.3, 23.269], [5.252, 0.552, 23.691], [3.786, 9.732, 19.871], [1.546, 4.396, 19.656], [0.326, 2.3, 21.872], [7.791, 2.338, 18.062], [5.578, 5.804, 21.872], [5.248, 4.055, 23.686], [2.939, 8.632, 18.541], [4.101, 5.801, 23.256], [8.108, 2.3, 21.686], [4.87, 8.031, 17.39], [1.443, 0.552, 22.154], [1.263, 6.421, 17.883], [1.92, 8.078, 16.582], [1.668, 0.361, 20.015], [3.077, 5.314, 18.128], [0.329, 9.302, 21.874], [8.103, 5.804, 21.685], [0.505, 9.252, 17.29], [10.417, 3.622, 16.518], [4.818, 6.336, 18.684], [1.438, 7.551, 22.15], [5.622, 2.31, 18.995], [2.246, 2.339, 19.397], [6.706, 3.038, 15.239], [2.812, 0.557, 23.629], [0.416, 9.315, 19.233], [0.005, 7.546, 23.684], [6.809, 5.729, 18.899], [5.248, 7.552, 23.687], [3.911, 3.529, 18.872], [4.073, 1.156, 19.636], [8.066, 0.552, 23.647], [9.36, 3.454, 14.446], [4.103, 2.301, 23.258], [5.474, 9.279, 18.922], [2.851, 5.798, 21.667], [9.078, 1.789, 15.428], [1.439, 4.05, 22.151], [2.857, 9.313, 21.669], [1.96, 10.028, 10.213], [5.583, 9.305, 21.877], [0.082, 6.113, 19.439], [4.728, 0.666, 14.549], [2.808, 4.053, 23.625], [9.36, 2.298, 23.268], [0.323, 5.799, 21.868], [6.502, 3.99, 19.91], [8.063, 7.552, 23.642], [6.693, 4.052, 22.168], [0.005, 4.049, 23.686], [0.827, 4.036, 14.233], [2.856, 2.3, 21.668], [1.212, 7.64, 20.154], [2.809, 7.554, 23.619], [6.873, 0.76, 20.001], [7.642, 9.114, 19.341], [8.908, 5.159, 18.691], [9.357, 5.798, 23.267], [7.42, 10.253, 14.876], [8.062, 4.051, 23.642], [8.112, 9.31, 21.686], [7.322, 1.414, 16.177], [0.009, 0.549, 23.689], [2.635, 4.341, 16.476], [6.698, 0.553, 22.171], [2.249, 1.681, 17.538], [5.582, 2.302, 21.878], [6.693, 7.553, 22.169], [3.517, 6.772, 16.615], [8.66, 1.627, 19.834], [3.718, 0.826, 16.256], [1.574, 2.862, 16.193], [3.496, 9.439, 16.289], [10.204, 2.508, 19.287], [2.51, 10.169, 12.875], [9.376, 3.486, 17.974], [2.127, 5.424, 14.321], [9.298, 10.413, 19.606], [7.035, 7.628, 17.626], [2.574, 2.897, 9.866], [9.391, 7.87, 19.196], [5.318, 1.449, 17.166], [7.805, 9.998, 17.352], [7.808, 8.614, 16.025], [3.292, 1.182, 13.426], [6.895, 7.412, 20.121], [2.518, 1.741, 15.042], [5.771, 9.78, 14.1], [5.915, 8.402, 15.514], [8.277, 5.022, 15.011]]}, "structure_after_r2SCAN": {"cell_angstrom": [10.5, 10.5, 29.0], "elements": "O O O Si O Si O Si O O O Si Si O Si O Si O O Si O O O Si Si O O O Si Si O Si O Si O Si O Si O Si O O Si O Si O O O O Si O O O O O O O O O O Si O Si O Si O O O O O Si O Hf Hf O Hf O O O O O O Hf O Hf Hf O Hf O Hf O O O O O Hf Hf Hf O O Hf O Hf O O O O Hf Hf O O O Hf O O O Hf O O Hf O O O Hf O O O O O O Hf O Hf O O O Hf O O Hf O O Hf O Ga Ga Ga O O O Ga Te O O O O O O Te Ga O O Ga O O", "tags": "111010011010001111101001000000111001010101100100101101010011110010001110222112122122121111221112111212121121212122121122212221212111212212121221111111111111111111111", "positions_angstrom": [[2.569, 5.75, 9.988], [3.812, 2.297, 12.103], [4.418, 0.812, 9.909], [3.048, 6.274, 8.541], [5.685, 5.794, 9.867], [3.704, 4.766, 6.076], [3.866, 1.414, 7.586], [3.981, 2.304, 10.503], [0.437, 8.852, 12.048], [5.513, 8.206, 5.461], [6.398, 4.604, 12.062], [8.765, 9.824, 6.394], [5.03, 0.634, 8.403], [2.208, 0.648, 5.637], [1.975, 9.263, 11.657], [5.829, 9.635, 12.189], [5.636, 7.186, 9.075], [8.312, 8.546, 11.632], [8.476, 1.703, 9.961], [8.962, 6.721, 6.585], [4.039, 5.767, 12.233], [8.94, 5.704, 7.865], [10.147, 10.12, 5.55], [6.23, 4.492, 15.392], [7.987, 1.631, 8.381], [7.657, 6.452, 5.614], [0.04, 3.918, 9.022], [5.44, 9.821, 7.512], [5.764, 9.775, 5.905], [8.961, 4.293, 8.661], [5.954, 4.829, 16.94], [6.697, 8.427, 11.578], [0.665, 1.428, 8.834], [3.611, 1.467, 5.986], [2.461, 5.691, 5.473], [5.547, 5.754, 12.804], [8.666, 0.412, 7.584], [9.235, 1.892, 11.403], [1.766, 6.825, 7.72], [0.771, 10.346, 9.124], [6.324, 6.992, 7.659], [7.866, 4.372, 9.883], [2.705, 6.295, 11.489], [6.371, 1.542, 8.453], [6.106, 6.777, 6.053], [9.32, 0.408, 12.052], [8.414, 3.063, 7.731], [5.112, 5.533, 5.65], [9.93, 9.674, 9.777], [1.471, 6.856, 6.111], [6.31, 8.302, 10.009], [2.812, 7.893, 11.491], [4.819, 0.511, 5.309], [5.403, 5.481, 14.39], [8.879, 8.308, 6.99], [5.235, 3.29, 10.13], [3.632, 4.993, 7.696], [3.628, 3.132, 5.664], [1.461, 5.736, 12.376], [0.268, 2.431, 11.172], [9.603, 9.474, 11.367], [6.304, 7.162, 12.537], [1.202, 9.896, 6.056], [1.726, 8.403, 5.576], [6.333, 4.431, 10.445], [1.096, 9.805, 7.66], [4.09, 7.516, 8.74], [7.354, 10.024, 5.577], [8.63, 2.861, 12.529], [0.812, 6.74, 14.843], [0.947, 2.74, 9.731], [10.402, 6.494, 5.843], [3.443, 9.127, 23.061], [8.7, 9.122, 23.073], [4.59, 0.374, 23.495], [3.152, 9.529, 19.684], [0.893, 4.212, 19.505], [-0.336, 2.122, 21.676], [7.191, 2.164, 17.872], [4.916, 5.626, 21.676], [4.586, 3.877, 23.49], [2.261, 8.47, 18.359], [3.439, 5.624, 23.06], [7.446, 2.122, 21.49], [4.37, 7.855, 17.178], [0.781, 0.374, 21.958], [0.726, 6.23, 17.691], [1.37, 7.915, 16.429], [1.014, 0.169, 19.818], [2.558, 5.164, 18.017], [-0.333, 9.124, 21.678], [7.441, 5.626, 21.489], [-0.126, 9.032, 17.072], [10.023, 3.371, 16.368], [4.28, 6.167, 18.526], [0.776, 7.373, 21.954], [4.985, 2.147, 18.919], [1.573, 2.137, 19.204], [5.848, 2.957, 15.132], [2.15, 0.379, 23.433], [-0.22, 9.11, 19.024], [-0.657, 7.369, 23.488], [6.294, 5.561, 18.775], [4.586, 7.375, 23.491], [3.277, 3.356, 18.793], [3.426, 0.95, 19.493], [7.404, 0.375, 23.451], [9.051, 3.391, 14.401], [3.44, 2.124, 23.062], [4.841, 9.099, 18.725], [2.189, 5.621, 21.471], [8.306, 1.841, 15.278], [0.777, 3.872, 21.955], [2.195, 9.135, 21.473], [1.928, 10.035, 10.222], [4.921, 9.127, 21.681], [-0.481, 5.89, 19.217], [4.626, 0.566, 14.615], [2.146, 3.876, 23.429], [8.698, 2.12, 23.072], [-0.339, 5.621, 21.672], [5.902, 3.83, 19.768], [7.401, 7.375, 23.446], [6.031, 3.875, 21.972], [-0.657, 3.871, 23.49], [0.612, 3.877, 14.178], [2.193, 2.122, 21.472], [0.581, 7.449, 19.962], [2.147, 7.376, 23.423], [6.241, 0.571, 19.823], [7.009, 8.95, 19.16], [8.367, 4.907, 18.485], [8.695, 5.62, 23.072], [7.109, 10.038, 14.704], [7.4, 3.874, 23.446], [7.45, 9.132, 21.49], [6.55, 1.269, 15.905], [-0.653, 0.371, 23.493], [2.271, 4.186, 16.345], [6.035, 0.376, 21.975], [1.725, 1.49, 17.337], [4.92, 2.124, 21.682], [6.03, 7.375, 21.973], [2.984, 6.625, 16.466], [8.039, 1.442, 19.583], [3.21, 0.628, 16.192], [1.229, 2.737, 15.96], [2.993, 9.27, 16.122], [9.648, 2.255, 19.041], [2.69, 10.091, 12.814], [8.808, 3.227, 17.714], [1.87, 5.304, 14.236], [8.674, 10.224, 19.422], [6.482, 7.472, 17.475], [2.561, 2.884, 9.883], [8.77, 7.677, 18.988], [4.724, 1.296, 17.121], [7.148, 9.864, 17.194], [7.355, 8.478, 15.907], [3.28, 1.197, 13.379], [6.259, 7.262, 19.952], [2.256, 1.608, 14.869], [5.434, 9.595, 13.918], [5.463, 8.273, 15.338], [7.807, 4.753, 15.018]]}, "run_times": ["melt and quench of 2 cells with the learned potential PET-MAD, 64 runs (165 atoms): 2,039 to 6,008 s each on 4 vCPUs (AMD EPYC, Intel Xeon).", "r²SCAN relaxation, 128 runs (165 atoms): 120 to 684 s each on 16 vCPUs (AMD EPYC, Intel Xeon).", "HSE06 single point, 4 runs (165 atoms): 611 to 783 s each on 16 vCPUs (AMD EPYC)."]}